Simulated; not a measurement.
{"material": "amorphous Ga₀.₆La₀.₄O₁.₅ on 4H-SiC", "family": "amorphous insulators on GaN and silicon carbide", "design": {"channel": "4H-SiC", "host": "Ga", "guest": "La", "share": 0.4, "nitrogen": 0}, "what": "one cell of amorphous Ga₀.₆La₀.₄O₁.₅", "formula": "Ga25La17O63", "method": "Quenched from the melt with the learned potential PET-MAD, which also gave the vibrations, and relaxed with its cell in r²SCAN (our DFT code). The gap with vibrations is from one snapshot, so its difference from the gap at rest is noisy. A gap is at Γ. It passes over one filled level for every 20 anions, and up to as many empty ones that are spread over fewer than ten atoms. The optical permittivity is from r²SCAN in VASP.", "check_against_measurements": {"summary": "Barriers for holes were compared with 18 photoemission values from three groups, mostly of simple oxides on GaN. A change of insulator within one group's values was 0.63 eV off, against 1.03 eV for predicting no change, but among the metal oxides alone it was hardly better than predicting no change. Barriers for electrons failed the same check (1.6 eV off, no better than no change), and oxynitrides, the interface's own dipole and the other properties are unchecked.", "properties": {"barrier for holes": {"bar": "missed, with an error in a change of 0.63 eV, where 0.5 was allowed and predicting no change gives 1.03", "least_change_taken_as_resolved": "0.65 eV"}}, "failed": {"barrier for electrons": "an error in a change of 1.63 eV, against a bar of 0.50 and 1.60 for predicting no change"}}, "known_limit": "Against 12 measured cases on GaN and SiC, ten of this method's conduction edges were within about 0.8 eV, as often high as low. MgO's was about 3 eV too low, and that of an oxide of Al and Ti 1.5 eV too high. So a change in the barrier for electrons between insulators was no better than predicting none.", "caveats": ["By our own rule, a cell is partly crystallised if its cations' strongest Bragg peak is over half a perfect crystal's. Glassy ones have 0.15 to 0.4 of it, and some lie between.", "The hybrid's gaps of these glasses can miss those of real films by about 2 eV either way. Silica's is 9.9 eV against a measured 8.9 (Afanas'ev and Stesmans, 2000), and MgO's barriers on GaN are 2.3 eV for holes and 0.1 for electrons, against a measured 1.2 and 2.8 (Supardan and colleagues, 2019)."], "quench_ps": 14.7, "partly_crystallised": false, "density_g_cm3": 5.423, "optical_permittivity_zz": 3.568, "gap_ev": {"r2scan": 3.557, "hse06": 4.611, "dielectric_dependent_pbe0": 5.632, "dielectric_dependent_pbe0_with_vibrations": 5.409}, "cations": {"Ga": {"anions_around": 4.28, "median_bond_angstrom": 1.86}, "La": {"anions_around": 6.765, "median_bond_angstrom": 2.492}}, "largest_force_left_ev_angstrom": 0.032, "structure_from_learned_potential": {"lattice_angstrom": [[11.629, 0.0, 0.0], [0.0, 11.629, 0.0], [0.0, 0.0, 11.629]], "sites_fractional": [["O", 0.5687, 0.8036, 0.7028], ["O", 0.7535, 0.4847, 0.5878], ["O", 0.1681, 0.5272, 0.1304], ["O", 0.1344, 0.538, 0.4339], ["O", 0.4831, 0.9776, 0.8824], ["O", 0.8312, 0.7797, 0.4715], ["La", 0.7877, 0.3318, 0.0623], ["La", 0.7197, 0.3706, 0.3915], ["Ga", 0.8169, 0.8486, 0.3253], ["O", 0.4969, 0.5966, 0.5902], ["Ga", 0.8245, 0.1249, 0.5732], ["O", 0.3053, 0.4354, 0.9311], ["O", 0.1315, 0.1254, 0.6515], ["La", 0.9789, 0.8995, 0.8856], ["La", 0.6122, 0.106, 0.2507], ["O", 0.8485, 0.7206, 0.2351], ["Ga", 0.4006, 0.2801, 0.7432], ["La", 0.3612, 0.2283, 0.4557], ["O", 0.5222, 0.3743, 0.7678], ["O", 0.4851, 0.1006, 0.0903], ["Ga", 0.5889, 0.4997, 0.2031], ["Ga", 0.0688, 0.3919, 0.4327], ["Ga", 0.9269, 0.1018, 0.3082], ["O", 0.1372, 0.7273, 0.2858], ["O", 0.3401, 0.8895, 0.3055], ["O", 0.9161, 0.4686, 0.4133], ["Ga", 0.0579, 0.1959, 0.9463], ["O", 0.7654, 0.9813, 0.5878], ["O", 0.6699, 0.1923, 0.9701], ["O", 0.1011, 0.0591, 0.8884], ["Ga", 0.2982, 0.9006, 0.457], ["O", 0.3844, 0.6082, 0.3511], ["O", 0.3111, 0.2432, 0.2449], ["O", 0.2747, 0.9464, 0.0353], ["La", 0.2753, 0.0289, 0.7805], ["O", 0.7548, 0.5014, 0.1686], ["Ga", 0.2204, 0.8141, 0.9675], ["O", 0.7168, 0.2283, 0.5311], ["O", 0.9366, 0.9443, 0.2941], ["Ga", 0.2291, 0.5627, 0.9941], ["O", 0.9027, 0.1901, 0.9664], ["O", 0.1529, 0.2698, 0.0492], ["O", 0.9535, 0.4619, 0.0443], ["La", 0.144, 0.9175, 0.2201], ["Ga", 0.1903, 0.4138, 0.8172], ["Ga", 0.081, 0.3972, 0.1039], ["Ga", 0.761, 0.6568, 0.1206], ["O", 0.6069, 0.6635, 0.1566], ["O", 0.286, 0.3824, 0.6978], ["O", 0.1344, 0.5619, 0.8575], ["La", 0.143, 0.7103, 0.664], ["O", 0.8218, 0.7751, 0.7319], ["Ga", 0.4324, 0.767, 0.6152], ["La", 0.6552, 0.8262, 0.8772], ["O", 0.529, 0.81, 0.4888], ["O", 0.0206, 0.9008, 0.6229], ["O", 0.5066, 0.0923, 0.4146], ["O", 0.4986, 0.8287, 0.0795], ["O", 0.9491, 0.112, 0.4738], ["O", 0.1785, 0.9996, 0.4298], ["O", 0.3212, 0.6894, 0.9874], ["O", 0.0779, 0.8094, 0.037], ["Ga", 0.8681, 0.861, 0.6057], ["Ga", 0.1565, 0.2351, 0.2692], ["O", 0.462, 0.5091, 0.1011], ["O", 0.6786, 0.9171, 0.2922], ["O", 0.33, 0.697, 0.7142], ["O", 0.8799, 0.1754, 0.7189], ["La", 0.4371, 0.5537, 0.79], ["O", 0.3607, 0.9239, 0.6049], ["Ga", 0.4838, 0.6651, 0.0447], ["La", 0.0003, 0.5914, 0.2589], ["O", 0.253, 0.7525, 0.5007], ["La", 0.7006, 0.332, 0.7179], ["O", 0.9773, 0.5897, 0.6713], ["O", 0.4923, 0.37, 0.4679], ["O", 0.5587, 0.6512, 0.9071], ["La", 0.5584, 0.013, 0.5921], ["La", 0.3952, 0.3046, 0.0804], ["O", 0.1758, 0.8462, 0.8171], ["O", 0.0534, 0.3633, 0.2581], ["Ga", 0.7869, 0.1241, 0.869], ["O", 0.7999, 0.9725, 0.8995], ["Ga", 0.2368, 0.6481, 0.3806], ["O", 0.596, 0.3315, 0.2112], ["O", 0.4044, 0.1541, 0.6491], ["O", 0.7854, 0.4222, 0.8719], ["O", 0.8081, 0.706, 0.9798], ["O", 0.6459, 0.1263, 0.7647], ["Ga", 0.4302, 0.9622, 0.0371], ["Ga", 0.4759, 0.5235, 0.4495], ["La", 0.5132, 0.7882, 0.2939], ["Ga", 0.9114, 0.4926, 0.5725], ["O", 0.0654, 0.1154, 0.2301], ["Ga", 0.5436, 0.1265, 0.8969], ["La", 0.6814, 0.6837, 0.5746], ["O", 0.1616, 0.2659, 0.4287], ["O", 0.3977, 0.2006, 0.8847], ["O", 0.6114, 0.5491, 0.3626], ["La", 0.9096, 0.5666, 0.8711], ["Ga", 0.0282, 0.2391, 0.6866], ["O", 0.9997, 0.3559, 0.5844], ["Ga", 0.0725, 0.0302, 0.5385], ["O", 0.8041, 0.1935, 0.2707], ["O", 0.0732, 0.308, 0.824]]}, "structure_after_r2scan": {"lattice_angstrom": [[11.594, -0.029, -0.057], [-0.029, 11.749, 0.112], [-0.057, 0.112, 11.493]], "sites_fractional": [["O", 0.5653, 0.8034, 0.7019], ["O", 0.7561, 0.4861, 0.5907], ["O", 0.1718, 0.5239, 0.1327], ["O", 0.1369, 0.5361, 0.433], ["O", 0.4814, 0.9813, 0.8777], ["O", 0.8234, 0.7851, 0.47], ["La", 0.7887, 0.3333, 0.0676], ["La", 0.7201, 0.3736, 0.3921], ["Ga", 0.8152, 0.8497, 0.3189], ["O", 0.4952, 0.5979, 0.5889], ["Ga", 0.8252, 0.1259, 0.5742], ["O", 0.3053, 0.4353, 0.9314], ["O", 0.1311, 0.1225, 0.6516], ["La", 0.9735, 0.8956, 0.8859], ["La", 0.6149, 0.105, 0.249], ["O", 0.8502, 0.7225, 0.2335], ["Ga", 0.4008, 0.2803, 0.7449], ["La", 0.3677, 0.2318, 0.4566], ["O", 0.5248, 0.3722, 0.7684], ["O", 0.4858, 0.095, 0.0878], ["Ga", 0.5895, 0.5025, 0.2015], ["Ga", 0.0727, 0.3903, 0.4322], ["Ga", 0.9271, 0.1026, 0.3043], ["O", 0.1353, 0.728, 0.2877], ["O", 0.3389, 0.8924, 0.3008], ["O", 0.9164, 0.4701, 0.4104], ["Ga", 0.0581, 0.1934, 0.9501], ["O", 0.7626, 0.9845, 0.5897], ["O", 0.6696, 0.1918, 0.9824], ["O", 0.0957, 0.0566, 0.8938], ["Ga", 0.299, 0.9013, 0.4546], ["O", 0.3848, 0.606, 0.3444], ["O", 0.3134, 0.2441, 0.2461], ["O", 0.2736, 0.9433, 0.0286], ["La", 0.2718, 0.0281, 0.7843], ["O", 0.7548, 0.5044, 0.1676], ["Ga", 0.2183, 0.8099, 0.967], ["O", 0.7195, 0.2309, 0.5311], ["O", 0.933, 0.9472, 0.2865], ["Ga", 0.2294, 0.5604, 0.9932], ["O", 0.9025, 0.1939, 0.9714], ["O", 0.1526, 0.2703, 0.0527], ["O", 0.9547, 0.4659, 0.0493], ["La", 0.1407, 0.917, 0.2175], ["Ga", 0.1898, 0.4127, 0.8157], ["Ga", 0.0827, 0.3967, 0.1056], ["Ga", 0.7608, 0.6589, 0.1192], ["O", 0.6065, 0.6651, 0.1555], ["O", 0.2878, 0.3831, 0.6976], ["O", 0.1319, 0.5576, 0.8567], ["La", 0.1423, 0.7124, 0.6614], ["O", 0.819, 0.7796, 0.7331], ["Ga", 0.4274, 0.7648, 0.6121], ["La", 0.653, 0.8277, 0.877], ["O", 0.5261, 0.8105, 0.4857], ["O", 0.018, 0.9, 0.6215], ["O", 0.5104, 0.0949, 0.4178], ["O", 0.4988, 0.8269, 0.0723], ["O", 0.9477, 0.1108, 0.4716], ["O", 0.1731, 0.9914, 0.4276], ["O", 0.3195, 0.6877, 0.9894], ["O", 0.0767, 0.8046, 0.0381], ["Ga", 0.8645, 0.8644, 0.6035], ["Ga", 0.1583, 0.2333, 0.2713], ["O", 0.4633, 0.5094, 0.097], ["O", 0.6761, 0.9164, 0.2824], ["O", 0.3286, 0.6926, 0.717], ["O", 0.8825, 0.1749, 0.7192], ["La", 0.439, 0.5497, 0.7901], ["O", 0.3579, 0.9235, 0.6057], ["Ga", 0.4826, 0.6655, 0.0417], ["La", 0.0, 0.5907, 0.2549], ["O", 0.2655, 0.7491, 0.4991], ["La", 0.7034, 0.3296, 0.7185], ["O", 0.9764, 0.5938, 0.6678], ["O", 0.4967, 0.3736, 0.4702], ["O", 0.56, 0.6506, 0.9051], ["La", 0.5554, 0.0121, 0.599], ["La", 0.3969, 0.3082, 0.0811], ["O", 0.173, 0.8445, 0.8154], ["O", 0.0538, 0.3594, 0.2607], ["Ga", 0.7849, 0.1233, 0.8814], ["O", 0.7982, 0.9726, 0.9125], ["Ga", 0.2386, 0.6466, 0.379], ["O", 0.5962, 0.3356, 0.2105], ["O", 0.405, 0.1552, 0.6525], ["O", 0.7868, 0.4225, 0.8728], ["O", 0.8097, 0.708, 0.9771], ["O", 0.6486, 0.128, 0.7739], ["Ga", 0.4288, 0.9596, 0.0339], ["Ga", 0.4774, 0.5253, 0.448], ["La", 0.5103, 0.7891, 0.2908], ["Ga", 0.9147, 0.493, 0.5705], ["O", 0.0675, 0.1152, 0.2297], ["Ga", 0.5422, 0.1282, 0.9053], ["La", 0.6808, 0.6839, 0.5766], ["O", 0.1659, 0.2642, 0.4322], ["O", 0.3966, 0.2031, 0.8894], ["O", 0.6133, 0.5507, 0.3622], ["La", 0.9083, 0.5675, 0.8709], ["Ga", 0.0299, 0.2368, 0.6857], ["O", 0.0043, 0.358, 0.5848], ["Ga", 0.072, 0.0297, 0.5374], ["O", 0.8046, 0.1953, 0.266], ["O", 0.0781, 0.3022, 0.8237]]}, "run_times": ["r²SCAN and HSE06 on the channel's crystal in our DFT code (8 atoms): 8 s on 16 vCPUs (Intel Xeon).", "melt, quench and vibrations of the glass with PET-MAD, 6 runs (105 atoms): 949 to 1,960 s each on 4 vCPUs (AMD EPYC, Intel Xeon).", "r²SCAN relaxation of the glass in our DFT code, 6 runs (105 atoms): 133 to 322 s each on 16 vCPUs (AMD EPYC).", "levels of the glass in our DFT code, once with HSE06 and twice with dielectric-dependent PBE0, 6 runs (105 atoms): 443 to 688 s each on 16 vCPUs (AMD EPYC, Intel Xeon).", "melt and quench of the insulator on the channel with PET-MAD, 10 runs (280 atoms): 864 to 2,661 s each on 16 vCPUs (AMD EPYC, Intel Xeon).", "r²SCAN relaxation of the stack in our DFT code, 10 runs (376 atoms): 173 to 838 s each on 16 vCPUs (Intel Xeon)."]}